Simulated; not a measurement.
{"formula": "SrCaAsBr", "space_group": "R3m", "property": "Bader charges", "method": {"name": "r²SCAN+rVV10, with Bader's analysis of the density", "program": "our DFT code", "known_error": "In our tests on over 100 crystals, our DFT code's and VASP's mean charges of an element differed by 0.01 e in the median, and by about 0.3 e at most, in perchlorates, where our DFT code's match a calculation with all the electrons."}, "notes": ["A Bader charge is not an oxidation state: in a salt it's usually smaller, and in an alloy it also counts how the atoms share the space.", "Our own script averages the atoms' charges, and gives any maximum of the density on a bond between two like atoms of a non-metal or metalloid to those atoms.", "The remaining notes are on the crystal's structure and ground state.", "The gap in r²SCAN+rVV10 is typically 20 to 30% too narrow, by our tests."], "values": {"mean_charges_e": {"Sr": 1.45, "Ca": 1.46, "As": -2.02, "Br": -0.89}, "mean_basin_volumes_Å3": {"Sr": 20.3, "Ca": 15.2, "As": 43.6, "Br": 41.5}}, "structure": {"cell": {"a": 4.411, "c": 21.48}, "sites": [["Sr", "3a", 0, 0, 0], ["Ca", "3a", 0, 0, 0.4747], ["As", "3a", 0, 0, 0.7433], ["Br", "3a", 0, 0, 0.2361]], "relaxed_in": "r²SCAN+rVV10", "starting_structure": "a calculated one from the Alexandria database"}, "ground_state": {"method": "r²SCAN+rVV10", "program": "our DFT code", "energy_above_hull_meV_per_atom": 12, "magnetic_order": "none"}, "run_times": {"this_property": ["Our DFT code, r²SCAN+rVV10 single point with Bader charges (4 atoms, 338 k-points): 18 s on 4 vCPUs (Intel Xeon)."]}}